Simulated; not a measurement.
{"formula": "TaNiRhGa", "space_group": "I-4m2", "property": "magnetocrystalline anisotropy and orbital moments", "method": {"name": "r²SCAN with spin–orbit coupling, in the projected form, by second variation, summed by tetrahedra", "program": "dft", "known_error": "On 20 ferromagnetic metals in our tests, given their measured structures and orders, it had the measured easy direction for 16 and the anisotropy constant within a factor of two for 10, but another order can reverse its sign. r²SCAN has no unique form for spins that can tilt. On 60 random magnets with small cells, in the DFT code but with smearing, older PAW data and coarser k-meshes, the spin–orbit part in its multicollinear form, which we trust less, differed from the projected form's by a median of 21%, and had the other sign for 6. In the projected form, second variation came within 10% of self-consistent runs for 56 of the 58 of those that had both."}, "notes": ["The anisotropy field is 2K/M, the magnetic hardness is √(K/μ₀M²), and the bound on the energy product is for a coercivity as large as that field.", "With so heavy an element, second variation can be a third off a self-consistent result.", "The anisotropy is for 0 K, and includes the dipolar energy. We haven't tested the orbital moments against measurements.", "The remaining notes are on the crystal's structure and ground state.", "r²SCAN can give a metal moments that are too large, or that the real one lacks, and can choose the wrong order."], "structure": {"cell": {"a": 3.989, "c": 7.038}, "sites": [["Ta", "2a", 0, 0, 0], ["Ni", "2c", 0, 0.5, 0.25], ["Rh", "2d", 0, 0.5, 0.75], ["Ga", "2b", 0, 0, 0.5]], "relaxed_in": "r²SCAN", "starting_structure": "a calculated one from the Alexandria database"}, "values": {"anisotropy_constant_MJ_per_m3": 0.52, "anisotropy_energy_meV_per_magnetic_atom": 0.18, "easy_axis": "c", "direction_is_clear_of_the_k_point_error": true, "anisotropy_field_T": 6.2, "magnetic_hardness_parameter": 3.84, "bound_on_the_energy_product_kJ_per_m3": 9, "spin_magnetisation_T": 0.21, "orbital_moments_μB": {"spins along c": {"Ta": -0.006, "Ni": 0.067, "Rh": 0.021, "Ga": -0.007}, "spins along a": {"Ta": -0.011, "Ni": 0.047, "Rh": 0.012, "Ga": -0.003}}}, "ground_state": {"method": "r²SCAN", "program": "dft", "energy_above_hull_meV_per_atom": 67, "magnetic_order": "ferromagnetic"}, "notes_on_the_results": {"notes": ["Spin–orbit coupling is added to the collinear state by second variation. In r²SCAN the spin moments within atomic spheres are Ta 0.13, Ni 0.60, Rh 0.20, Ga 0.04 μB.", "The easy axis is c. Spins at right angles to it, along a, cost 0.181 meV per magnetic atom more, so K = 0.52 MJ/m³, to within about 0.07 from the k-points and how they are summed.", "In meV per magnetic atom, the energy along a less that along c is made of +0.189 from spin–orbit coupling in second variation with smearing, −0.007 from removing the smearing and +0.000 from the dipolar fields between the atoms (without a sample's shape). Half the change in each element's spin–orbit energy is Ta +0.257, Ni −0.180, Rh +0.086, Ga +0.015. That splits what two elements cause together equally between them, and would add up to the first part if second order were exact.", "Orbital moments are means over a site's atoms, projected on orthogonalised (Löwdin) atomic orbitals, in second variation, and positive where parallel to the atom's spin.", "The dipolar part is summed over the spin density of the run without spin–orbit coupling. It leaves out each atom's field on itself, taking an atom to be all the points that lie nearest to it.", "In its projected form, r²SCAN sees the spin density only along the direction that is being tested, so a tilt of the spins away from that direction has no exchange field.", "The finest k-mesh has 6,912 points. The directions' energies are summed on it by tetrahedra, which have no smearing but converge more slowly with the k-mesh. The density, the spin and orbital moments and the elements' shares have a Gaussian smearing of 0.1 eV. The PAW data and the cutoff, of 528 eV, are the defaults of the DFT code."]}, "run_times": {"this_property": ["r²SCAN single point (4 atoms, 864 k-points, spin-polarised): 24 s on 4 vCPUs (Intel Xeon).", "NumPy and SciPy, dipolar sum over the spin density: 2 s on 4 vCPUs (Intel Xeon).", "r²SCAN single point with force-theorem magnetic anisotropy, continued from the converged state (4 atoms, 864 k-points, 6,912-point k-mesh for the non-self-consistent bands, spin-polarised): 2.9 min on 4 vCPUs (Intel Xeon).", "Together these used 13 vCPU-minutes."]}}